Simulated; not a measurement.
{"formula": "Ba3FeSn2O9", "space_group": "P-3m1", "property": "band gap", "method": {"name": "HSE06, without phonons or spin–orbit coupling", "program": "dft", "known_error": "In our tests HSE06 and r²SCAN disagreed on which magnets are half-metals, as on Co₂MnSi and Co₂FeSi, and we have no test of one spin's gap against measurement."}, "notes": ["HSE06 exaggerates a metal's splitting of the spins, and can make a half-metal of one that really has no such gap, or no moments.", "The calculation keeps the crystal's symmetry, so it could miss a gap that needs orbitals or charges to order, or atoms to pair.", "The remaining notes are on the crystal's structure and ground state.", "r²SCAN+U can choose the wrong magnetic order, or give one to a crystal that really has none."], "caution": "The crystal's structure or ground state is in some doubt; see the notes after the results.", "structure": {"cell": {"a": 5.766, "c": 7.081}, "sites": [["Ba", "1a", 0, 0, 0], ["Ba", "2d", "1/3", "2/3", 0.3383], ["Fe", "1b", 0, 0, 0.5], ["Sn", "2d", "1/3", "2/3", 0.8301], ["O", "3e", 0.5, 0, 0], ["O", "6i", 0.1632, 0.8368, 0.6615]], "relaxed_in": "r²SCAN+U (U = 2.5 eV on Fe)", "starting_structure": "a calculated one from the Alexandria database"}, "values": {"band_gap_eV": 0.0, "gap_of_one_spin_eV": 3.44, "sizes_of_the_largest_moments_within_atomic_spheres_μB": {"Fe": 3.7}}, "ground_state": {"method": "r²SCAN+U", "program": "dft", "energy_above_hull_meV_per_atom": 43, "band_gap_eV": 0.0, "band_gap_with_spin_orbit_eV": 0.0, "magnetic_order": "ferromagnetic"}, "notes_on_the_results": {"notes": ["It is a half-metal in HSE06: the minority spin has a gap of 3.44 eV, with the Fermi level about 0.7 eV above the gap's lower edge.", "In r²SCAN+U it is a half-metal too.", "The remaining notes are on the crystal's structure and ground state.", "The Fe ions lie on a symmetry axis and, by a rough count from the net moment, may have their d level partly filled, and no run started from a Jahn–Teller distortion that alternates from ion to ion. So r²SCAN+U could have missed a gap that needs such a distortion, or an order of the orbitals or charges.", "The ground state's Fermi level lies about 0.5 eV below a gap of about 1.7 eV, with 1 hole between them for every 15 atoms.", "The crystal comes out as a metal with its U, which suits insulators: a U favours moments, and an order of charges or orbitals that would open a gap can be missed."]}, "run_times": {"this_property": ["HSE06 single point with band energies, 2 runs (15 atoms, 100 k-points, bands at 5 k-points, spin-polarised): 4.1 to 4.3 min each on 16 vCPUs (AMD EPYC).", "PBEsol+U single point, 2 runs (15 atoms, 18 k-points, spin-polarised): 8 to 9 s each on 4 vCPUs (AMD EPYC).", "PBEsol+U search for the lowest filling of the orbitals (15 atoms, 18 k-points, spin-polarised, light settings): 6 s on 4 vCPUs (AMD EPYC).", "Together these used 2.3 vCPU-hours."]}}